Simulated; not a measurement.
{"material": "amorphous SiO₂/largely crystalline HfO₂ with an oxide layer of 50% B and 50% Mg", "family": "dipole layers between amorphous silica and largely crystalline hafnia", "design": {"dopant": "Mg", "codopant": "B", "share": 50}, "added_cations_1e14_per_cm2": {"B": 3.63, "Mg": 3.63}, "method": "Learned potentials made this structure. NEP89 quenched the two films, and PET-MAD relaxed them, and then, with every mass set to 25 u, melted the middle of the stack at 5000 K, held it at 3200 K for 4.5 ps, cooled it to 1400 K in 9 ps and then to 100 K, and relaxed it. r²SCAN at 500 eV (PAW, Γ point, dipole correction) then relaxed it for up to 12 steps, towards 0.12 eV/Å. Atoms tagged 0 stayed where the potentials put them, and those tagged 2 moved as one body. The undoped stacks' and crystalline oxides' values were calculated beforehand in the DFT code, with the same PAW files. A threshold shift is the vacuum step of a blank, which is the same stack with a layer of HfO₂, less this stack's.", "check_against_measurements": "This method missed its check: for six elements, differences between mean shifts were 0.32 V off, where 0.25 was allowed and predicting no change gives 0.44. That supports a large change's direction, and not its size. The other quantities are unchecked.", "limits": "There is no silicon channel, gate metal or fixed charge, and the layer was put at the interface by hand. The potentials have no explicit long-range electrostatics. PET-MAD's energies favour large dipoles more than r²SCAN's do, so it probably exaggerates differences between layers. The slab's free faces can set its gap. The melt's height is fixed by an assumed volume for each oxide, which the added thickness mostly repeats.", "note": "This is one small glass. Its step scatters from glass to glass by 0.6 to 1.2 V, depending on the layer, so only the mean of many is a prediction. A state's shares are as the DFT code divides it among the atoms, and another division would give other shares.", "zero_of_the_shifts": "The blank only adds HfO₂ to HfO₂, which should shift nothing, yet its vacuum step lies 0.26 ± 0.05 V from that of the stack with no layer, for an unknown cause. So the zero of these shifts is unsure by about that much, and those from the blank were mostly more negative than the measured ones. This layer's mean shift is negative from the blank and positive from the stack with no layer, so the calculation doesn't show which way it moves a threshold.", "threshold_shift_of_all_cells_V": {"mean": -0.23, "standard_error": 0.079, "cells": 127, "mean_from_the_stack_with_no_layer": 0.039}, "r2SCAN": {"vacuum_step_hafnia_less_silica_eV": -0.78, "slab_gap_eV": 3.57, "highest_filled_state_shares": {"O": 0.95, "Si": 0.0, "Hf": 0.04, "Mg": 0.0, "B": 0.01}, "lowest_empty_state_shares": {"O": 0.51, "Si": 0.44, "Hf": 0.0, "Mg": 0.05, "B": 0.0}, "threshold_shift_V": -1.605, "largest_force_left_eV_per_angstrom": 0.055, "dopants": {"B": {"effective_coordination_number": 2.89, "oxygen_bond_angstrom": 1.373, "share_of_its_oxygens_on_Si": 0.27, "share_of_its_oxygens_on_Hf": 0.73}, "Mg": {"effective_coordination_number": 4.06, "oxygen_bond_angstrom": 1.995, "share_of_its_oxygens_on_Si": 0.79, "share_of_its_oxygens_on_Hf": 0.29}}, "Si_O_Si_bridges": 40, "oxygens_on_one_Si": 16, "O_O_bonds": 0}, "structure_from_the_learned_potentials": {"cell_angstrom": [10.5, 10.5, 28.0], "elements": "O Si Si Si O O O Si O O O Si Si O Si O Si Si Si O Si O O Si O O O Si Si O O O O O Si O O Si O O Si O O O O Si O O Si O O O O Si O Si O O O Si Si O O Si O O O O O O O O Hf O O Hf O O O O Hf O O Hf Hf O Hf O O O Hf O Hf O O O O O Hf O Hf O O O Hf O O Hf O O Hf Hf O O Hf O O O O Hf Hf O O O O Hf O Hf O O Hf O O O Hf O O O Hf O Hf O O Hf O O O O O O O Mg B Mg B O B O B O Mg Mg", "tags": "111000111110010001101110010110011100010110000011001010110000011100100001212122111212211222111112212121112212111121222211221111222212112222221121111111111111111111", "positions_angstrom": [[2.174, 4.245, 16.797], [5.44, 1.579, 14.046], [6.67, 6.967, 8.963], [1.159, 3.825, 5.816], [6.919, 7.622, 5.832], [6.469, 1.469, 6.053], [9.784, 4.361, 9.763], [8.163, 4.388, 10.15], [5.987, 0.041, 14.243], [7.821, 0.943, 11.01], [4.47, 9.373, 11.162], [8.874, 3.632, 6.141], [10.361, 4.846, 8.317], [5.146, 1.574, 12.449], [3.841, 4.795, 5.62], [1.033, 4.197, 7.403], [7.846, 0.888, 6.73], [7.033, 1.429, 9.587], [3.936, 10.326, 9.957], [4.77, 3.497, 5.221], [0.411, 8.39, 14.177], [10.254, 0.373, 10.392], [1.074, 2.027, 13.676], [8.081, 8.376, 6.716], [1.217, 0.791, 8.053], [9.859, 7.942, 13.087], [1.856, 8.238, 7.234], [0.124, 0.79, 14.118], [0.837, 10.368, 9.33], [8.982, 2.022, 6.435], [10.392, 9.069, 8.685], [1.687, 7.577, 17.621], [5.742, 7.326, 10.246], [9.383, 0.625, 13.023], [2.26, 1.358, 6.95], [3.602, 4.779, 7.219], [3.718, 9.927, 8.443], [9.431, 1.174, 11.501], [2.317, 4.683, 5.027], [7.411, 3.0, 9.629], [8.786, 8.72, 16.353], [7.567, 8.204, 8.275], [1.594, 2.268, 5.801], [10.159, 4.002, 5.19], [4.715, 6.122, 5.298], [6.066, 3.047, 6.104], [4.396, 7.088, 12.668], [5.452, 0.824, 9.878], [0.318, 7.854, 7.709], [0.245, 6.421, 8.483], [2.293, 10.497, 10.271], [8.157, 9.908, 6.174], [2.292, 3.679, 11.99], [4.162, 3.597, 8.161], [10.173, 2.608, 11.608], [5.296, 7.981, 11.651], [7.372, 3.883, 5.58], [3.384, 2.216, 7.762], [7.768, 0.681, 8.316], [3.17, 9.232, 7.067], [5.41, 7.195, 6.308], [4.127, 3.789, 9.726], [7.567, 5.715, 9.417], [0.859, 3.236, 12.584], [5.585, 6.609, 7.823], [2.811, 0.039, 6.174], [5.036, 4.353, 12.696], [9.612, 7.793, 6.588], [8.996, 4.578, 7.464], [4.389, 8.449, 6.376], [5.712, 3.369, 7.676], [0.962, 9.932, 14.046], [4.188, 0.016, 22.544], [9.929, 2.985, 17.227], [5.661, 0.017, 21.159], [2.57, 3.608, 18.702], [2.896, 8.773, 22.916], [8.181, 7.015, 20.965], [3.416, 8.851, 18.433], [7.445, 8.766, 19.419], [0.068, 1.029, 17.769], [8.184, 3.516, 20.966], [1.439, 10.007, 17.639], [4.189, 3.516, 22.547], [6.773, 5.269, 21.45], [5.469, 8.481, 15.31], [7.799, 6.884, 18.835], [5.656, 7.017, 21.157], [0.09, 1.766, 22.967], [0.089, 8.768, 22.969], [8.299, 2.491, 15.949], [7.754, 9.196, 15.094], [8.943, 3.733, 18.864], [7.467, 3.67, 17.45], [8.76, 4.055, 14.536], [2.935, 0.017, 20.958], [5.336, 8.765, 22.972], [6.874, 5.149, 19.368], [9.44, 3.516, 22.547], [5.326, 7.58, 18.559], [1.522, 5.271, 21.445], [1.426, 1.996, 19.062], [4.132, 2.026, 14.842], [8.066, 7.437, 16.976], [1.526, 1.768, 21.444], [0.405, 7.02, 21.154], [7.335, 1.068, 16.791], [6.776, 1.766, 21.452], [6.543, 1.872, 19.387], [1.804, 5.33, 19.309], [3.868, 3.753, 15.727], [3.446, 6.669, 18.686], [5.66, 3.517, 21.16], [10.444, 5.451, 15.495], [1.525, 8.769, 21.442], [0.41, 0.018, 21.153], [0.087, 5.268, 22.969], [5.334, 5.268, 22.973], [4.25, 2.851, 17.564], [5.799, 3.541, 18.637], [9.438, 7.017, 22.546], [8.187, 0.01, 20.966], [9.106, 9.83, 17.506], [5.565, 9.97, 18.082], [9.162, 1.466, 19.055], [7.458, 0.152, 18.62], [2.933, 3.519, 20.962], [9.443, 0.014, 22.546], [8.147, 5.269, 22.92], [8.15, 1.769, 22.921], [4.918, 6.612, 14.843], [2.893, 5.273, 22.916], [9.963, 1.115, 15.571], [9.39, 5.604, 18.821], [6.774, 8.767, 21.45], [2.929, 7.026, 20.96], [0.408, 3.519, 21.154], [2.897, 1.77, 22.915], [4.186, 7.019, 22.545], [5.337, 1.766, 22.972], [1.714, 6.232, 15.95], [0.276, 4.54, 13.351], [8.147, 8.766, 22.923], [6.86, 4.464, 13.443], [1.738, 7.494, 14.418], [5.558, 4.764, 15.482], [7.877, 4.489, 11.729], [6.815, 6.386, 13.962], [6.755, 2.522, 14.38], [10.173, 8.34, 15.653], [6.619, 8.657, 12.297], [3.288, 5.334, 12.599], [6.361, 9.422, 14.977], [4.191, 3.038, 11.473], [4.889, 8.87, 18.313], [3.765, 6.487, 16.634], [2.132, 8.896, 17.806], [4.296, 4.881, 19.017], [9.99, 4.704, 14.482], [3.115, 5.318, 14.537], [6.231, 0.033, 11.995], [8.008, 7.846, 13.414]]}, "structure_after_r2SCAN": {"cell_angstrom": [10.5, 10.5, 28.0], "elements": "O Si Si Si O O O Si O O O Si Si O Si O Si Si Si O Si O O Si O O O Si Si O O O O O Si O O Si O O Si O O O O Si O O Si O O O O Si O Si O O O Si Si O O Si O O O O O O O O Hf O O Hf O O O O Hf O O Hf Hf O Hf O O O Hf O Hf O O O O O Hf O Hf O O O Hf O O Hf O O Hf Hf O O Hf O O O O Hf Hf O O O O Hf O Hf O O Hf O O O Hf O O O Hf O Hf O O Hf O O O O O O O Mg B Mg B O B O B O Mg Mg", "tags": "111000111110010001101110010110011100010110000011001010110000011100100001212122111212211222111112212121112212111121222211221111222212112222221121111111111111111111", "positions_angstrom": [[2.038, 4.462, 16.665], [5.343, 1.734, 13.976], [6.659, 6.993, 8.963], [1.159, 3.825, 5.816], [6.919, 7.622, 5.832], [6.469, 1.469, 6.053], [9.772, 4.405, 9.764], [8.144, 4.412, 10.12], [5.888, 0.2, 14.172], [7.792, 1.005, 10.983], [4.464, 9.476, 11.132], [8.874, 3.632, 6.141], [10.361, 4.846, 8.317], [5.076, 1.714, 12.374], [3.841, 4.795, 5.62], [1.033, 4.197, 7.403], [7.846, 0.888, 6.73], [7.016, 1.466, 9.554], [3.923, 10.41, 9.928], [4.77, 3.497, 5.221], [0.367, 8.627, 14.094], [10.219, 0.376, 10.386], [0.978, 2.273, 13.661], [8.081, 8.376, 6.716], [1.217, 0.791, 8.053], [9.826, 8.201, 12.981], [1.856, 8.238, 7.234], [0.066, 1.005, 14.094], [0.819, 10.382, 9.334], [8.982, 2.022, 6.435], [10.392, 9.069, 8.685], [1.579, 7.815, 17.516], [5.743, 7.398, 10.238], [9.328, 0.79, 13.011], [2.26, 1.358, 6.95], [3.602, 4.779, 7.219], [3.718, 9.927, 8.443], [9.402, 1.233, 11.46], [2.317, 4.683, 5.027], [7.435, 3.027, 9.557], [8.71, 8.928, 16.268], [7.567, 8.204, 8.275], [1.594, 2.268, 5.801], [10.159, 4.002, 5.19], [4.715, 6.122, 5.298], [6.066, 3.047, 6.104], [4.336, 7.243, 12.614], [5.431, 0.893, 9.82], [0.318, 7.854, 7.709], [0.245, 6.421, 8.483], [2.276, 10.542, 10.256], [8.157, 9.908, 6.174], [2.201, 3.848, 11.911], [4.162, 3.597, 8.161], [10.162, 2.659, 11.496], [5.289, 8.098, 11.619], [7.372, 3.883, 5.58], [3.384, 2.216, 7.762], [7.768, 0.681, 8.316], [3.17, 9.232, 7.067], [5.41, 7.195, 6.308], [4.102, 3.832, 9.709], [7.555, 5.744, 9.401], [0.764, 3.4, 12.485], [5.585, 6.609, 7.823], [2.811, 0.039, 6.174], [4.924, 4.524, 12.639], [9.612, 7.793, 6.588], [8.996, 4.578, 7.464], [4.389, 8.449, 6.376], [5.712, 3.369, 7.676], [0.935, 10.168, 14.016], [4.005, 0.248, 22.416], [9.816, 3.214, 17.155], [5.478, 0.25, 21.031], [2.422, 3.849, 18.582], [2.713, 9.006, 22.788], [7.998, 7.248, 20.837], [3.327, 9.078, 18.291], [7.291, 8.999, 19.293], [-0.05, 1.254, 17.703], [8.001, 3.749, 20.838], [1.339, 10.247, 17.528], [4.006, 3.749, 22.419], [6.59, 5.502, 21.323], [5.398, 8.64, 15.238], [7.614, 7.118, 18.713], [5.473, 7.25, 21.029], [-0.094, 1.999, 22.839], [-0.094, 9.0, 22.842], [8.199, 2.708, 15.871], [7.677, 9.384, 15.009], [8.807, 3.957, 18.775], [7.336, 3.865, 17.347], [8.652, 4.247, 14.441], [2.752, 0.25, 20.831], [5.153, 8.998, 22.844], [6.702, 5.376, 19.239], [9.258, 3.749, 22.42], [5.229, 7.794, 18.415], [1.339, 5.504, 21.317], [1.284, 2.235, 18.986], [4.025, 2.199, 14.744], [7.989, 7.634, 16.864], [1.343, 2.001, 21.316], [0.222, 7.252, 21.026], [7.254, 1.258, 16.661], [6.593, 1.999, 21.324], [6.383, 2.089, 19.257], [1.65, 5.568, 19.169], [3.73, 3.935, 15.61], [3.323, 6.901, 18.599], [5.478, 3.75, 21.032], [10.364, 5.671, 15.292], [1.342, 9.002, 21.315], [0.227, 0.251, 21.026], [-0.096, 5.501, 22.842], [5.151, 5.5, 22.845], [4.098, 3.085, 17.457], [5.655, 3.766, 18.522], [9.255, 7.25, 22.419], [8.004, 0.243, 20.839], [9.007, 10.028, 17.431], [5.462, 10.183, 17.893], [9.022, 1.693, 18.962], [7.331, 0.374, 18.503], [2.75, 3.752, 20.835], [9.26, 0.247, 22.418], [7.964, 5.502, 22.793], [7.966, 2.002, 22.794], [4.824, 6.785, 14.763], [2.71, 5.505, 22.788], [9.887, 1.327, 15.531], [9.213, 5.827, 18.744], [6.591, 9.0, 21.322], [2.746, 7.259, 20.833], [0.225, 3.752, 21.027], [2.714, 2.002, 22.788], [4.003, 7.251, 22.417], [5.154, 1.999, 22.845], [1.605, 6.447, 15.856], [0.102, 4.718, 13.151], [7.964, 8.999, 22.795], [6.754, 4.612, 13.37], [1.684, 7.718, 14.331], [5.433, 4.932, 15.41], [7.803, 4.502, 11.684], [6.734, 6.534, 13.862], [6.644, 2.689, 14.305], [10.094, 8.552, 15.555], [6.595, 8.792, 12.264], [3.187, 5.521, 12.508], [6.281, 9.587, 14.911], [4.088, 3.172, 11.472], [4.795, 9.084, 18.15], [3.65, 6.688, 16.54], [2.032, 9.136, 17.687], [4.141, 5.106, 18.917], [9.874, 4.897, 14.319], [3.005, 5.519, 14.442], [6.18, 0.162, 11.986], [7.984, 7.99, 13.376]]}, "run_times": ["melt and quench of 2 cells with the learned potential PET-MAD, 64 runs (162 atoms): 2,674 to 4,575 s each on 4 vCPUs (AMD EPYC, Intel Xeon).", "r²SCAN relaxation, 128 runs (162 atoms): 99 to 1,332 s each on 16 vCPUs (AMD EPYC, Intel Xeon).", "HSE06 single point, 4 runs (162 atoms): 365 to 832 s each on 16 vCPUs (AMD EPYC, Intel Xeon)."]}